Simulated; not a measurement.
{"title": "Infrared bands before and after a step. Dissociative adsorption, on bare β-Si₃N₄(0001): Hf(NEtMe)₄ dissociates at its bond to NEtMe", "sort": "dissociative adsorption", "process": "Steps of this sort occur in chemical vapour and atomic layer deposition. These molecules and this surface are one of many combinations that were calculated for comparison, and need not be a working process.", "equation": "Hf(NEtMe)₄ → Hf(NEtMe)₃* + NEtMe*", "notation": "A star marks what is bound to the surface. NEtMe is ethylmethylamido.", "surface": "bare β-Si₃N₄(0001)", "molecules": ["Hf(NEtMe)₄, tetrakis(ethylmethylamido)hafnium (TEMAH)"], "series": [{"series": "on several surfaces: Hf(NEtMe)₄ dissociates at its bond to NEtMe", "what_changes": "the surface", "here": "bare β-Si₃N₄(0001)"}, {"series": "on bare β-Si₃N₄(0001): HfL₄ dissociates at its bond to L", "what_changes": "the ligand L", "here": "NEtMe"}], "method": {"structures": "The slab was cut from the bulk crystal, with five atomic planes. Its lowest layers are held at the bulk's places, and their cut bonds are capped with H. Its top was annealed with the learned potential PET-MAD-S 1.6, and r²SCAN+rVV10 then chose among several forms. The cell has r²SCAN+rVV10's own lattice constants. This is the cleaved face, whose threefold Si and twofold N atoms have states in the gap. The crystal's own narrow channels run straight through the slab, to its held back. A learned potential (or in a few steps a rule) proposed the step's product, and r²SCAN+rVV10 in our DFT code relaxed it and the surface before the step. Lower forms may exist. The periodic cell is 13.16 by 13.16 Å at 120°, with about 10 Å of vacuum along z. For this record each method relaxed all but the 60 held atoms again, in that same cell, by our quasi-Newton optimiser on VASP's forces, to 0.015 eV/Å unless a doubt says otherwise.", "dft": "Plane-wave PAW DFT in VASP 6.6.1, with a cutoff of 520 eV, the Γ point alone, Gaussian smearing of 0.01 eV, a dipole correction, and no spin unless a note says so. A value is r²SCAN+rVV10's unless it names another method.", "vibrations": "Each method's force constants are from central differences of its forces, at ±0.03 Å, or ±0.015 Å for an H on C, N, O, F or another H. Only the atoms whose positions are listed move: the added and the reacting groups, some other groups whose bond to H the step stretches, shortens or turns, and some of the atoms that hold them. The others are held in place, and atoms that a translation of the slab relates share their constants.", "bands": "A band gathers nearby modes with one assignment, and gives their summed intensity and their mean wavenumber, weighted by the intensities of r²SCAN+rVV10's modes. Another method's modes, and those with every moving H replaced by D, are matched by overlap, and left out where that is poor. Modes under 300 cm⁻¹ aren't given, nor the slab's own, nor most that are dark because like groups move out of phase. A band's coupling is the kinetic energy that the held neighbours would have as free masses, as a share of its own. It's stated from 4%, where the band is less sure, and the band is left out from 8%, or from 30% for a ligand's own motion. Some that are given still lie among the slab's own phonons, and would mix with them.", "assignments": "Our code makes the assignments, by each bond's share of the potential energy and the bends' kinetic energies. Shares are rough for bends, and for bonds in a ring or a bridge, so a name with a share under half is unsure too. “On” lists a group's bonded neighbours, and a dash says nothing of a bond's order. Symmetric and antisymmetric compare a bridge's bonds to like atoms, and otherwise the like bonds of the atom that is named first. A skeletal bend changes the directions of the named atom's bonds to heavy atoms. Its share is scaled down above 1100 cm⁻¹, where such motion is mostly recoil. A force constant is the Cartesian one between the bond's two atoms, along the bond, and not a valence one.", "intensities": "An intensity is the usual double-harmonic one, per mole of cells, for only the named directions of the field. The normal one is from the slope of the whole cell's dipole, so it includes the slab's screening, and is that for a field in the vacuum. The in-plane one sums both directions, from PBEsol's Born charges by perturbation theory, with no dipole correction. These are rough on so few k-points, and what their sum misses zero by is taken off the slab's own heavy atoms. ", "anharmonicity": "“With anharmonicity” is an estimate for stretches of H, which takes each bond as a Morse oscillator whose exponent is from DFT's forces at ±0.06 Å, with one exponent for all of a carbon's H. It's rough for hydrogen-bonded groups."}, "known_errors": ["Against 27 measured bands of groups on oxides and nitrides, mostly as powders or films, r²SCAN+rVV10's wavenumbers (with anharmonicity for stretches of H, and otherwise harmonic) are a median 1.5% off, or 27 cm⁻¹, with 11 too high. 25 are within 6%, and the worst is 9% off. Of 24 differences of 20 cm⁻¹ or more between like bands, 19 have the right sign, and their median error is 60%. 2 more measured bands couldn't be matched with a calculated one. 1 hadn't finished, and couldn't turn the verdict. That missed our marks, which were a median of 2.5%, nine in ten within 6%, four signs in five, and differences to 50%.", "Intensities weren't checked on surfaces. In 21 measured bands of 8 small gases, r²SCAN+rVV10's are a median 18% off, and lie between 0.7 and 1.6 times the measured ones, which are themselves unsure by 10 to 20%.", "On 10 structures, letting one more shell of atoms move moved the bands above 1200 cm⁻¹ by a median of under 0.1% (at most 0.9%), and moved or split the lower ones by a median 0.7% (at most 7.4%). The former's intensities of over 10 km/mol changed by a median of under 1% (at most 87%).", "On 10 structures, a cutoff of 800 eV with finer grids (or on a metal a finer k-mesh and semicore shells) moved the bands above 1200 cm⁻¹ by a median 0.4% (at most 0.9%), and moved or split the lower ones by a median 0.2% (at most 2.1%). The former's intensities of over 10 km/mol changed by a median 3% (at most 25%).", "Wavenumbers are unscaled, and are for this one structure at rest, with its periodic images moving in phase. Overtones, Fermi resonances, line widths, temperature, other conformers and sites, and coupling to groups that are held are all left out."], "after_the_step": {"moving_atoms": "HfSi₄C₁₂H₃₂N₅", "modes_given": "104 of 162", "bands": [{"assignment": "C–H stretch of CH₃ on N", "at": "C152", "modes": 1, "harmonic_per_cm": {"r²SCAN+rVV10": 3119, "rev-vdW-DF2": 3023, "PBEsol": 3007}, "with_anharmonicity_per_cm": 2988, "harmonic_with_D_per_cm": 2299, "normal_intensity_km_per_mol": {"r²SCAN+rVV10": 0.5, "rev-vdW-DF2": 0.3, "PBEsol": 1.1}, "in_plane_intensity_km_per_mol": {"PBEsol": 73}, "bond_Å": {"r²SCAN+rVV10": 1.088, "rev-vdW-DF2": 1.098, "PBEsol": 1.102}, "force_constant_eV_per_Å2": 30.9}, {"assignment": "C–H stretch of CH₃ on C", "at": "C161", "modes": 1, "harmonic_per_cm": {"r²SCAN+rVV10": 3117, "rev-vdW-DF2": 3023, "PBEsol": 3045}, "with_anharmonicity_per_cm": 2989, "harmonic_with_D_per_cm": 2298, "normal_intensity_km_per_mol": {"r²SCAN+rVV10": 0.0, "rev-vdW-DF2": 0.1, "PBEsol": 0.1}, "in_plane_intensity_km_per_mol": {"PBEsol": 29}, "bond_Å": {"r²SCAN+rVV10": 1.09, "rev-vdW-DF2": 1.099, "PBEsol": 1.1}, "force_constant_eV_per_Å2": 31.2}, {"assignment": "C–H stretch of CH₂ on C and N", "at": "C150 C162", "modes": 2, "harmonic_per_cm": {"r²SCAN+rVV10": 3098, "rev-vdW-DF2": 3010, "PBEsol": 2989}, "range_per_cm": [3095, 3126], "with_anharmonicity_per_cm": 2967, "harmonic_with_D_per_cm": 2292, "normal_intensity_km_per_mol": {"r²SCAN+rVV10": 0.8, "rev-vdW-DF2": 0.6, "PBEsol": 0.4}, "in_plane_intensity_km_per_mol": {"PBEsol": 45}, "bond_Å": {"r²SCAN+rVV10": 1.089, "rev-vdW-DF2": 1.099, "PBEsol": 1.103}, "force_constant_eV_per_Å2": 30.4}, {"assignment": "antisymmetric C–H stretch of CH₃ on C", "at": "C125 C137 C149", "modes": 6, "harmonic_per_cm": {"r²SCAN+rVV10": 3082, "rev-vdW-DF2": 2995, "PBEsol": 3020}, "range_per_cm": [3072, 3138], "by_field_per_cm": {"normal": 3096, "in_plane": 3081}, "with_anharmonicity_per_cm": 2952, "harmonic_with_D_per_cm": 2281, "normal_intensity_km_per_mol": {"r²SCAN+rVV10": 13, "rev-vdW-DF2": 15, "PBEsol": 9.9}, "in_plane_intensity_km_per_mol": {"PBEsol": 150}, "bond_Å": {"r²SCAN+rVV10": 1.093, "rev-vdW-DF2": 1.102, "PBEsol": 1.103}, "force_constant_eV_per_Å2": 29.9}, {"assignment": "antisymmetric C–H stretch of CH₃ on N", "at": "C128 C140 C164", "modes": 4, "harmonic_per_cm": {"r²SCAN+rVV10": 3078, "rev-vdW-DF2": 2988, "PBEsol": 2990}, "range_per_cm": [3056, 3137], "by_field_per_cm": {"normal": 3084, "in_plane": 3078}, "with_anharmonicity_per_cm": 2946, "harmonic_with_D_per_cm": 2278, "normal_intensity_km_per_mol": {"r²SCAN+rVV10": 6.5, "rev-vdW-DF2": 4.6, "PBEsol": 3.8}, "in_plane_intensity_km_per_mol": {"PBEsol": 130}, "bond_Å": {"r²SCAN+rVV10": 1.092, "rev-vdW-DF2": 1.101, "PBEsol": 1.104}, "force_constant_eV_per_Å2": 30.1}, {"assignment": "C–H stretch of CH₃ on C", "at": "C161", "share_percent": 56, "mixed_with": "C–H stretch of CH₂ on C and N (43%)", "modes": 1, "harmonic_per_cm": {"r²SCAN+rVV10": 3030, "rev-vdW-DF2": 2943}, "with_anharmonicity_per_cm": 2901, "normal_intensity_km_per_mol": {"r²SCAN+rVV10": 8.2, "rev-vdW-DF2": 7.3}, "bond_Å": {"r²SCAN+rVV10": 1.1, "rev-vdW-DF2": 1.109, "PBEsol": 1.115}, "force_constant_eV_per_Å2": 27.9}, {"assignment": "symmetric C–H stretch of CH₃ on C", "at": "C125 C137 C149", "modes": 3, "harmonic_per_cm": {"r²SCAN+rVV10": 3014, "rev-vdW-DF2": 2934, "PBEsol": 2946}, "range_per_cm": [3004, 3022], "by_field_per_cm": {"normal": 3010, "in_plane": 3016}, "with_anharmonicity_per_cm": 2886, "harmonic_with_D_per_cm": 2164, "normal_intensity_km_per_mol": {"r²SCAN+rVV10": 39, "rev-vdW-DF2": 40, "PBEsol": 38}, "in_plane_intensity_km_per_mol": {"PBEsol": 51}, "bond_Å": {"r²SCAN+rVV10": 1.094, "rev-vdW-DF2": 1.103, "PBEsol": 1.104}, "force_constant_eV_per_Å2": 29.6}, {"assignment": "C–H stretch of CH₂ on C and N", "at": "C138 C150 C162", "share_percent": 79, "modes": 3, "harmonic_per_cm": {"r²SCAN+rVV10": 3013, "rev-vdW-DF2": 2929, "PBEsol": 2920}, "range_per_cm": [2994, 3049], "by_field_per_cm": {"normal": 3009, "in_plane": 3019}, "with_anharmonicity_per_cm": 2880, "harmonic_with_D_per_cm": 2203, "normal_intensity_km_per_mol": {"r²SCAN+rVV10": 33, "rev-vdW-DF2": 23, "PBEsol": 20}, "in_plane_intensity_km_per_mol": {"PBEsol": 29}, "bond_Å": {"r²SCAN+rVV10": 1.096, "rev-vdW-DF2": 1.105, "PBEsol": 1.107}, "force_constant_eV_per_Å2": 28.7}, {"assignment": "antisymmetric C–H stretch of CH₃ on N", "at": "C128 C140", "share_percent": 77, "mixed_with": "symmetric C–H stretch of CH₃ on C (22%)", "modes": 2, "harmonic_per_cm": {"r²SCAN+rVV10": 3000, "rev-vdW-DF2": 2916, "PBEsol": 2934}, "range_per_cm": [2996, 3017], "with_anharmonicity_per_cm": 2865, "harmonic_with_D_per_cm": 2220, "normal_intensity_km_per_mol": {"r²SCAN+rVV10": 1.0, "rev-vdW-DF2": 2.5, "PBEsol": 0.2}, "in_plane_intensity_km_per_mol": {"PBEsol": 81}, "bond_Å": {"r²SCAN+rVV10": 1.099, "rev-vdW-DF2": 1.108, "PBEsol": 1.109}, "force_constant_eV_per_Å2": 27.9}, {"assignment": "symmetric C–H stretch of CH₃ on N", "at": "C128 C140 C164", "modes": 3, "harmonic_per_cm": {"r²SCAN+rVV10": 2959, "rev-vdW-DF2": 2879, "PBEsol": 2887}, "range_per_cm": [2945, 2985], "with_anharmonicity_per_cm": 2827, "harmonic_with_D_per_cm": 2126, "normal_intensity_km_per_mol": {"r²SCAN+rVV10": 62, "rev-vdW-DF2": 55, "PBEsol": 63}, "in_plane_intensity_km_per_mol": {"PBEsol": 76}, "bond_Å": {"r²SCAN+rVV10": 1.098, "rev-vdW-DF2": 1.107, "PBEsol": 1.109}, "force_constant_eV_per_Å2": 28.3}, {"assignment": "C–H stretch of CH₃ on N", "at": "C152", "modes": 1, "harmonic_per_cm": {"r²SCAN+rVV10": 2955, "rev-vdW-DF2": 2872, "PBEsol": 2839}, "with_anharmonicity_per_cm": 2824, "harmonic_with_D_per_cm": 2172, "normal_intensity_km_per_mol": {"r²SCAN+rVV10": 6.2, "rev-vdW-DF2": 9.5, "PBEsol": 7.4}, "in_plane_intensity_km_per_mol": {"PBEsol": 85}, "bond_Å": {"r²SCAN+rVV10": 1.104, "rev-vdW-DF2": 1.113, "PBEsol": 1.119}, "force_constant_eV_per_Å2": 27.6}, {"assignment": "antisymmetric C–H stretch of CH₂ on C and N", "at": "C126", "modes": 1, "harmonic_per_cm": {"r²SCAN+rVV10": 2924, "rev-vdW-DF2": 2844, "PBEsol": 2848}, "with_anharmonicity_per_cm": 2785, "harmonic_with_D_per_cm": 2164, "normal_intensity_km_per_mol": {"r²SCAN+rVV10": 18, "rev-vdW-DF2": 20, "PBEsol": 15}, "in_plane_intensity_km_per_mol": {"PBEsol": 55}, "bond_Å": {"r²SCAN+rVV10": 1.106, "rev-vdW-DF2": 1.115, "PBEsol": 1.117}, "force_constant_eV_per_Å2": 26.2}, {"assignment": "C–H stretch of CH₃ on C", "at": "C161", "modes": 1, "harmonic_per_cm": {"r²SCAN+rVV10": 2906, "rev-vdW-DF2": 2825, "PBEsol": 2796}, "with_anharmonicity_per_cm": 2777, "harmonic_with_D_per_cm": 2108, "normal_intensity_km_per_mol": {"r²SCAN+rVV10": 15, "rev-vdW-DF2": 14, "PBEsol": 18}, "in_plane_intensity_km_per_mol": {"PBEsol": 54}, "bond_Å": {"r²SCAN+rVV10": 1.107, "rev-vdW-DF2": 1.116, "PBEsol": 1.121}, "force_constant_eV_per_Å2": 27.0}, {"assignment": "symmetric C–H stretch of CH₂ on C and N", "at": "C126", "modes": 1, "harmonic_per_cm": {"r²SCAN+rVV10": 2883, "rev-vdW-DF2": 2817, "PBEsol": 2807}, "with_anharmonicity_per_cm": 2743, "harmonic_with_D_per_cm": 2097, "normal_intensity_km_per_mol": {"r²SCAN+rVV10": 3.8, "rev-vdW-DF2": 0.0, "PBEsol": 2.8}, "in_plane_intensity_km_per_mol": {"PBEsol": 63}, "bond_Å": {"r²SCAN+rVV10": 1.109, "rev-vdW-DF2": 1.116, "PBEsol": 1.12}, "force_constant_eV_per_Å2": 25.5}, {"assignment": "C–H stretch of CH₂ on C and N", "at": "C138", "modes": 1, "harmonic_per_cm": {"r²SCAN+rVV10": 2858, "rev-vdW-DF2": 2748, "PBEsol": 2762}, "with_anharmonicity_per_cm": 2710, "harmonic_with_D_per_cm": 2088, "normal_intensity_km_per_mol": {"r²SCAN+rVV10": 3.7, "rev-vdW-DF2": 6.8, "PBEsol": 5.5}, "in_plane_intensity_km_per_mol": {"PBEsol": 540}, "bond_Å": {"r²SCAN+rVV10": 1.109, "rev-vdW-DF2": 1.12, "PBEsol": 1.122}, "force_constant_eV_per_Å2": 24.9}, {"assignment": "C–H stretch of CH₃ on N", "at": "C152", "modes": 1, "harmonic_per_cm": {"r²SCAN+rVV10": 2664, "rev-vdW-DF2": 2583, "PBEsol": 2609}, "with_anharmonicity_per_cm": 2533, "harmonic_with_D_per_cm": 1931, "normal_intensity_km_per_mol": {"r²SCAN+rVV10": 17, "rev-vdW-DF2": 15, "PBEsol": 13}, "in_plane_intensity_km_per_mol": {"PBEsol": 99}, "bond_Å": {"r²SCAN+rVV10": 1.133, "rev-vdW-DF2": 1.142, "PBEsol": 1.143}, "force_constant_eV_per_Å2": 20.3}, {"assignment": "antisymmetric deformation of CH₃ on N", "at": "C128 C140 C152 C164", "share_percent": 60, "mixed_with": "scissor of CH₂ on C and N (15%); antisymmetric deformation of CH₃ on C (15%)", "modes": 7, "harmonic_per_cm": {"r²SCAN+rVV10": 1503, "rev-vdW-DF2": 1456, "PBEsol": 1425}, "range_per_cm": [1462, 1509], "harmonic_with_D_per_cm": 1069, "normal_intensity_km_per_mol": {"r²SCAN+rVV10": 24, "rev-vdW-DF2": 20, "PBEsol": 16}, "in_plane_intensity_km_per_mol": {"PBEsol": 69}}, {"assignment": "scissor of CH₂ on C and N", "at": "C162", "share_percent": 54, "mixed_with": "antisymmetric deformation of CH₃ on C (29%)", "modes": 1, "harmonic_per_cm": {"r²SCAN+rVV10": 1481, "rev-vdW-DF2": 1437, "PBEsol": 1415}, "normal_intensity_km_per_mol": {"r²SCAN+rVV10": 2.5, "rev-vdW-DF2": 1.6, "PBEsol": 6.3}, "in_plane_intensity_km_per_mol": {"PBEsol": 1.3}}, {"assignment": "antisymmetric deformation of CH₃ on C", "at": "C125 C137 C149 C161", "share_percent": 57, "mixed_with": "antisymmetric deformation of CH₃ on N (19%); scissor of CH₂ on C and N (13%)", "modes": 10, "harmonic_per_cm": {"r²SCAN+rVV10": 1463, "rev-vdW-DF2": 1424, "PBEsol": 1398}, "range_per_cm": [1441, 1496], "by_field_per_cm": {"normal": 1476, "in_plane": 1460}, "harmonic_with_D_per_cm": 1056, "normal_intensity_km_per_mol": {"r²SCAN+rVV10": 25, "rev-vdW-DF2": 24, "PBEsol": 33}, "in_plane_intensity_km_per_mol": {"PBEsol": 140}}, {"assignment": "scissor of CH₂ on C and N", "at": "C138", "share_percent": 54, "mixed_with": "umbrella of CH₃ on N (33%)", "modes": 1, "harmonic_per_cm": {"r²SCAN+rVV10": 1444, "rev-vdW-DF2": 1394, "PBEsol": 1369}, "normal_intensity_km_per_mol": {"r²SCAN+rVV10": 0.0, "rev-vdW-DF2": 0.5, "PBEsol": 0.3}, "in_plane_intensity_km_per_mol": {"PBEsol": 0.7}}, {"assignment": "umbrella of CH₃ on N", "at": "C128 C140 C152 C164", "share_percent": 69, "modes": 4, "harmonic_per_cm": {"r²SCAN+rVV10": 1429, "rev-vdW-DF2": 1387, "PBEsol": 1357}, "range_per_cm": [1419, 1451], "normal_intensity_km_per_mol": {"r²SCAN+rVV10": 4.6, "rev-vdW-DF2": 4.0, "PBEsol": 6.6}, "in_plane_intensity_km_per_mol": {"PBEsol": 39}}, {"assignment": "antisymmetric deformation of CH₃ on N", "at": "C152", "share_percent": 68, "modes": 1, "harmonic_per_cm": {"r²SCAN+rVV10": 1408, "rev-vdW-DF2": 1362, "PBEsol": 1325}, "harmonic_with_D_per_cm": 1013, "normal_intensity_km_per_mol": {"r²SCAN+rVV10": 1.0, "rev-vdW-DF2": 1.0, "PBEsol": 2.3}, "in_plane_intensity_km_per_mol": {"PBEsol": 9.1}}, {"assignment": "wag of CH₂ on C and N", "at": "C138 C162", "share_percent": 60, "modes": 2, "harmonic_per_cm": {"r²SCAN+rVV10": 1379, "rev-vdW-DF2": 1342, "PBEsol": 1324}, "range_per_cm": [1355, 1384], "normal_intensity_km_per_mol": {"r²SCAN+rVV10": 4.7, "rev-vdW-DF2": 5.6, "PBEsol": 8.0}, "in_plane_intensity_km_per_mol": {"PBEsol": 11}}, {"assignment": "umbrella of CH₃ on C", "at": "C125 C137 C149 C161", "share_percent": 58, "mixed_with": "wag of CH₂ on C and N (25%)", "modes": 6, "harmonic_per_cm": {"r²SCAN+rVV10": 1377, "rev-vdW-DF2": 1340, "PBEsol": 1315}, "range_per_cm": [1366, 1395], "by_field_per_cm": {"normal": 1382, "in_plane": 1375}, "normal_intensity_km_per_mol": {"r²SCAN+rVV10": 27, "rev-vdW-DF2": 25, "PBEsol": 24}, "in_plane_intensity_km_per_mol": {"PBEsol": 100}}, {"assignment": "twist of CH₂ on C and N", "at": "C126 C138 C150", "share_percent": 50, "mixed_with": "wag of CH₂ on C and N (20%)", "modes": 3, "harmonic_per_cm": {"r²SCAN+rVV10": 1336, "rev-vdW-DF2": 1293, "PBEsol": 1278}, "range_per_cm": [1325, 1340], "normal_intensity_km_per_mol": {"r²SCAN+rVV10": 1.1, "rev-vdW-DF2": 0.9, "PBEsol": 1.0}, "in_plane_intensity_km_per_mol": {"PBEsol": 35}}, {"assignment": "twist of CH₂ on C and N", "at": "C162", "share_percent": 69, "modes": 1, "harmonic_per_cm": {"r²SCAN+rVV10": 1262, "rev-vdW-DF2": 1222, "PBEsol": 1206}, "normal_intensity_km_per_mol": {"r²SCAN+rVV10": 0.3, "rev-vdW-DF2": 0.3, "PBEsol": 0.6}, "in_plane_intensity_km_per_mol": {"PBEsol": 2.6}}, {"assignment": "rock of CH₃ on N", "at": "C140", "share_percent": 27, "mixed_with": "rock of CH₃ on C (22%); twist of CH₂ on C and N (19%)", "modes": 1, "harmonic_per_cm": {"r²SCAN+rVV10": 1246, "rev-vdW-DF2": 1206, "PBEsol": 1197}, "normal_intensity_km_per_mol": {"r²SCAN+rVV10": 4.2, "rev-vdW-DF2": 2.4, "PBEsol": 1.7}, "in_plane_intensity_km_per_mol": {"PBEsol": 91}}, {"assignment": "rock of CH₃ on C", "at": "C125 C149", "share_percent": 24, "mixed_with": "rock of CH₃ on N (21%); rock of CH₂ on C and N (21%)", "modes": 2, "harmonic_per_cm": {"r²SCAN+rVV10": 1221, "rev-vdW-DF2": 1184, "PBEsol": 1178}, "range_per_cm": [1214, 1226], "normal_intensity_km_per_mol": {"r²SCAN+rVV10": 6.3, "rev-vdW-DF2": 5.5, "PBEsol": 4.3}, "in_plane_intensity_km_per_mol": {"PBEsol": 130}}, {"assignment": "N–C stretch of CH₂ on C and N", "at": "C138", "share_percent": 36, "mixed_with": "N–C stretch of CH₃ on N (33%)", "modes": 1, "harmonic_per_cm": {"r²SCAN+rVV10": 1193, "rev-vdW-DF2": 1169, "PBEsol": 1193}, "harmonic_with_D_per_cm": 1181, "normal_intensity_km_per_mol": {"r²SCAN+rVV10": 0.0, "rev-vdW-DF2": 0.2, "PBEsol": 0.8}, "in_plane_intensity_km_per_mol": {"PBEsol": 94}, "bond_Å": {"r²SCAN+rVV10": 1.452, "rev-vdW-DF2": 1.454, "PBEsol": 1.447}, "force_constant_eV_per_Å2": 18.6}, {"assignment": "rock of CH₃ on N", "at": "C128 C140 C164", "share_percent": 47, "mixed_with": "N–C stretch of CH₂ on C and N (10%)", "modes": 6, "harmonic_per_cm": {"r²SCAN+rVV10": 1153, "rev-vdW-DF2": 1122, "PBEsol": 1121}, "range_per_cm": [1132, 1181], "normal_intensity_km_per_mol": {"r²SCAN+rVV10": 4.2, "rev-vdW-DF2": 4.6, "PBEsol": 5.4}, "in_plane_intensity_km_per_mol": {"PBEsol": 180}}, {"assignment": "rock of CH₃ on C", "at": "C137 C149 C161", "share_percent": 33, "mixed_with": "rock of CH₃ on N (20%); rock of CH₂ on C and N (15%)", "modes": 3, "harmonic_per_cm": {"r²SCAN+rVV10": 1111, "rev-vdW-DF2": 1077, "PBEsol": 1074}, "harmonic_with_D_per_cm": 876, "normal_intensity_km_per_mol": {"r²SCAN+rVV10": 2.0, "rev-vdW-DF2": 1.8, "PBEsol": 1.9}, "in_plane_intensity_km_per_mol": {"PBEsol": 51}}, {"assignment": "rock of CH₃ on N", "at": "C128 C152", "share_percent": 37, "mixed_with": "rock of CH₃ on C (22%)", "modes": 2, "harmonic_per_cm": {"r²SCAN+rVV10": 1069, "rev-vdW-DF2": 1037, "PBEsol": 1021}, "range_per_cm": [1066, 1095], "normal_intensity_km_per_mol": {"r²SCAN+rVV10": 1.2, "rev-vdW-DF2": 1.0, "PBEsol": 0.2}, "in_plane_intensity_km_per_mol": {"PBEsol": 4.3}}, {"assignment": "C–C stretch of CH₃ on C", "at": "C125 C137 C149 C161", "share_percent": 28, "mixed_with": "rock of CH₃ on C (26%)", "modes": 4, "harmonic_per_cm": {"r²SCAN+rVV10": 1065, "rev-vdW-DF2": 1038, "PBEsol": 1041}, "range_per_cm": [1043, 1080], "normal_intensity_km_per_mol": {"r²SCAN+rVV10": 4.5, "rev-vdW-DF2": 3.0, "PBEsol": 3.9}, "in_plane_intensity_km_per_mol": {"PBEsol": 51}, "bond_Å": {"r²SCAN+rVV10": 1.526, "rev-vdW-DF2": 1.531, "PBEsol": 1.522}, "force_constant_eV_per_Å2": 17.6}, {"assignment": "N–C stretch of CH₃ on N", "at": "C140", "share_percent": 26, "mixed_with": "N–C stretch of CH₂ on C and N (22%)", "modes": 1, "harmonic_per_cm": {"r²SCAN+rVV10": 1035, "rev-vdW-DF2": 1006, "PBEsol": 1016}, "normal_intensity_km_per_mol": {"r²SCAN+rVV10": 24, "rev-vdW-DF2": 17, "PBEsol": 15}, "in_plane_intensity_km_per_mol": {"PBEsol": 100}, "bond_Å": {"r²SCAN+rVV10": 1.455, "rev-vdW-DF2": 1.461, "PBEsol": 1.451}, "force_constant_eV_per_Å2": 20.1}, {"assignment": "N–C stretch of CH₂ on C and N", "at": "C162", "share_percent": 34, "mixed_with": "rock of CH₃ on C (21%)", "modes": 1, "harmonic_per_cm": {"r²SCAN+rVV10": 1029, "rev-vdW-DF2": 1003}, "normal_intensity_km_per_mol": {"r²SCAN+rVV10": 0.1, "rev-vdW-DF2": 0.6}, "bond_Å": {"r²SCAN+rVV10": 1.509, "rev-vdW-DF2": 1.512, "PBEsol": 1.499}, "force_constant_eV_per_Å2": 13.2}, {"assignment": "C–C stretch of CH₃ on C", "at": "C125 C149", "share_percent": 34, "mixed_with": "N–C stretch of CH₃ on N (23%)", "modes": 2, "harmonic_per_cm": {"r²SCAN+rVV10": 1001, "rev-vdW-DF2": 975, "PBEsol": 984}, "range_per_cm": [998, 1005], "by_field_per_cm": {"normal": 1005, "in_plane": 999}, "normal_intensity_km_per_mol": {"r²SCAN+rVV10": 15, "rev-vdW-DF2": 16, "PBEsol": 7.0}, "in_plane_intensity_km_per_mol": {"PBEsol": 32}, "bond_Å": {"r²SCAN+rVV10": 1.521, "rev-vdW-DF2": 1.527, "PBEsol": 1.518}, "force_constant_eV_per_Å2": 18.1}, {"assignment": "N–C stretch of CH₃ on N", "at": "C164", "share_percent": 52, "mixed_with": "C–C stretch of CH₃ on C (40%)", "modes": 1, "harmonic_per_cm": {"r²SCAN+rVV10": 989, "rev-vdW-DF2": 968, "PBEsol": 993}, "normal_intensity_km_per_mol": {"r²SCAN+rVV10": 0.7, "rev-vdW-DF2": 0.1, "PBEsol": 9.6}, "in_plane_intensity_km_per_mol": {"PBEsol": 23}, "bond_Å": {"r²SCAN+rVV10": 1.496, "rev-vdW-DF2": 1.5, "PBEsol": 1.487}, "force_constant_eV_per_Å2": 15.2}, {"assignment": "antisymmetric Si–N stretch of N on Hf and two Si", "at": "N101", "share_percent": 47, "mixed_with": "Hf–N stretch of N on Hf and two Si (16%)", "modes": 1, "harmonic_per_cm": {"r²SCAN+rVV10": 955, "rev-vdW-DF2": 920, "PBEsol": 929}, "harmonic_with_D_per_cm": 950, "normal_intensity_km_per_mol": {"r²SCAN+rVV10": 85, "rev-vdW-DF2": 75, "PBEsol": 77}, "in_plane_intensity_km_per_mol": {"PBEsol": 380}, "bond_Å": {"r²SCAN+rVV10": 1.749, "rev-vdW-DF2": 1.763, "PBEsol": 1.757}, "force_constant_eV_per_Å2": 13.8}, {"assignment": "C–C stretch of CH₃ on C", "at": "C137", "share_percent": 37, "mixed_with": "N–C stretch of CH₂ on C and N (15%)", "modes": 1, "harmonic_per_cm": {"r²SCAN+rVV10": 916, "rev-vdW-DF2": 891, "PBEsol": 898}, "normal_intensity_km_per_mol": {"r²SCAN+rVV10": 11, "rev-vdW-DF2": 9.2, "PBEsol": 7.7}, "in_plane_intensity_km_per_mol": {"PBEsol": 69}, "bond_Å": {"r²SCAN+rVV10": 1.527, "rev-vdW-DF2": 1.531, "PBEsol": 1.523}, "force_constant_eV_per_Å2": 17.4}, {"assignment": "N–C stretch of CH₂ on C and N", "at": "C126 C150", "share_percent": 34, "mixed_with": "C–C stretch of CH₃ on C (19%)", "modes": 2, "harmonic_per_cm": {"r²SCAN+rVV10": 880, "rev-vdW-DF2": 854, "PBEsol": 864}, "range_per_cm": [878, 883], "harmonic_with_D_per_cm": 735, "normal_intensity_km_per_mol": {"r²SCAN+rVV10": 53, "rev-vdW-DF2": 51, "PBEsol": 41}, "in_plane_intensity_km_per_mol": {"PBEsol": 53}, "bond_Å": {"r²SCAN+rVV10": 1.471, "rev-vdW-DF2": 1.476, "PBEsol": 1.466}, "force_constant_eV_per_Å2": 16.4}, {"assignment": "N–C stretch of CH₂ on C and N", "at": "C162", "share_percent": 45, "modes": 1, "harmonic_per_cm": {"r²SCAN+rVV10": 825, "rev-vdW-DF2": 802, "PBEsol": 816}, "harmonic_with_D_per_cm": 700, "normal_intensity_km_per_mol": {"r²SCAN+rVV10": 3.4, "rev-vdW-DF2": 2.8, "PBEsol": 2.9}, "in_plane_intensity_km_per_mol": {"PBEsol": 10}, "bond_Å": {"r²SCAN+rVV10": 1.509, "rev-vdW-DF2": 1.513, "PBEsol": 1.499}, "force_constant_eV_per_Å2": 13.2}, {"assignment": "rock of CH₃ on C", "at": "C137", "share_percent": 46, "mixed_with": "rock of CH₂ on C and N (43%)", "modes": 1, "harmonic_per_cm": {"r²SCAN+rVV10": 794, "rev-vdW-DF2": 773, "PBEsol": 761}, "harmonic_with_D_per_cm": 586, "normal_intensity_km_per_mol": {"r²SCAN+rVV10": 0.0, "rev-vdW-DF2": 0.0, "PBEsol": 0.1}, "in_plane_intensity_km_per_mol": {"PBEsol": 1.7}}, {"assignment": "rock of CH₂ on C and N", "at": "C126 C150 C162", "share_percent": 46, "mixed_with": "rock of CH₃ on C (43%)", "modes": 3, "harmonic_per_cm": {"r²SCAN+rVV10": 788, "rev-vdW-DF2": 765, "PBEsol": 750}, "range_per_cm": [778, 798], "harmonic_with_D_per_cm": 588, "normal_intensity_km_per_mol": {"r²SCAN+rVV10": 3.2, "rev-vdW-DF2": 2.1, "PBEsol": 2.4}, "in_plane_intensity_km_per_mol": {"PBEsol": 36}}, {"assignment": "Si–N stretch of N on Hf and two Si", "at": "N101", "share_percent": 34, "mixed_with": "Hf–N stretch of N on Hf and two Si (25%); skeletal bend at Si on four N (15%)", "coupling_percent": 4, "modes": 1, "harmonic_per_cm": {"r²SCAN+rVV10": 772, "rev-vdW-DF2": 737, "PBEsol": 742}, "harmonic_with_D_per_cm": 772, "normal_intensity_km_per_mol": {"r²SCAN+rVV10": 70, "rev-vdW-DF2": 56, "PBEsol": 59}, "in_plane_intensity_km_per_mol": {"PBEsol": 570}, "bond_Å": {"r²SCAN+rVV10": 1.761, "rev-vdW-DF2": 1.783, "PBEsol": 1.779}, "force_constant_eV_per_Å2": 12.4}, {"assignment": "skeletal bend at N on two C and Hf", "at": "N127", "share_percent": 37, "mixed_with": "skeletal bend at Hf on four N and Si (23%)", "modes": 1, "harmonic_per_cm": {"r²SCAN+rVV10": 416, "rev-vdW-DF2": 406, "PBEsol": 400}, "harmonic_with_D_per_cm": 376, "normal_intensity_km_per_mol": {"r²SCAN+rVV10": 0.2, "rev-vdW-DF2": 0.0, "PBEsol": 0.1}, "in_plane_intensity_km_per_mol": {"PBEsol": 15}}, {"assignment": "torsion of CH₃ on C", "at": "C125 C161", "share_percent": 34, "mixed_with": "torsion of CH₃ on N (16%)", "coupling_percent": 6, "modes": 1, "harmonic_per_cm": {"r²SCAN+rVV10": 304, "rev-vdW-DF2": 296, "PBEsol": 293}, "harmonic_with_D_per_cm": 262, "normal_intensity_km_per_mol": {"r²SCAN+rVV10": 1.1, "rev-vdW-DF2": 1.1, "PBEsol": 1.7}, "in_plane_intensity_km_per_mol": {"PBEsol": 11}, "lower_modes": "Most of the intensity with this assignment is in modes under 300 cm⁻¹, which aren't given, if all three directions of the field are summed."}], "strongest_left_out_for_their_coupling": ["skeletal bend at N on two C, Hf and Si", "skeletal bend at Si on four N", "Si–N stretch of N on two C, Hf and Si", "Si–N stretch of N on two C and Si", "Hf–N stretch of N on two C and Hf", "skeletal bend at Hf on four N and Si"], "agreement": "rev-vdW-DF2's wavenumbers lie a mean 2.9% below r²SCAN+rVV10's, and it agrees on the order of 232 of 232 pairs of bands 20 to 200 cm⁻¹ apart. PBEsol's wavenumbers lie a mean 3.2% below r²SCAN+rVV10's, and it agrees on the order of 204 of 209 pairs of bands 20 to 200 cm⁻¹ apart.", "positions_Å": "Si65 5.05 9.18 10.33; Si89 3.81 11.68 11.72; Si92 1.14 12.96 11.86; Si93 7.79 9.08 11.81; N101 4.51 10.07 11.73; Hf124 4.91 9.90 13.67; C125 4.28 10.42 17.60; C126 4.27 9.44 16.43; N127 3.62 9.92 15.22; C128 2.21 10.21 15.37; H129 4.73 11.37 17.30; H130 3.26 10.62 17.95; H131 4.84 10.01 18.44; H132 3.83 8.48 16.76; H133 5.33 9.20 16.19; H134 1.80 10.55 14.42; H135 1.65 9.32 15.70; H136 2.03 11.01 16.10; C137 0.42 14.48 15.46; C138 0.19 14.45 13.95; N139 0.29 13.13 13.36; C140 -0.63 12.17 13.95; H141 1.38 14.01 15.72; H142 -0.36 13.95 16.01; H143 0.44 15.51 15.82; H144 -0.81 14.89 13.75; H145 0.92 15.10 13.46; H146 -0.32 11.90 14.97; H147 -0.67 11.26 13.35; H148 -1.64 12.59 13.99; C149 4.16 14.43 14.28; C150 3.73 12.97 14.30; N151 4.48 12.11 13.35; C152 5.89 12.08 13.70; H153 4.10 14.84 13.27; H154 5.16 14.58 14.68; H155 3.47 15.00 14.92; H156 3.86 12.54 15.30; H157 2.67 12.89 14.05; H158 6.01 11.56 14.70; H159 6.32 13.07 13.86; H160 6.52 11.61 12.92; C161 5.08 7.35 13.86; C162 6.54 7.71 14.17; N163 6.95 9.04 13.57; C164 7.99 9.62 14.47; H165 4.97 6.27 13.85; H166 4.77 7.61 12.84; H167 4.36 7.72 14.61; H168 7.20 6.92 13.80; H169 6.69 7.78 15.25; H170 8.84 8.93 14.55; H171 7.58 9.76 15.48; H172 8.36 10.56 14.06"}, "difference_spectrum": {"about": "r²SCAN+rVV10's harmonic spectrum of the moving groups alone, after the step less before, for a field along the normal, with Gaussian lines 20 cm⁻¹ wide at half height. These are its largest peaks above 970 cm⁻¹ that come from the bands given, each as the km/mol of one line of the same height. A band that only shifts makes a loss beside a gain, though one of the two can be too low or too weak to be listed. Gases aren't included. Nor are any groups that were held, whose intensities can change by as much or more, as an adsorbate screens or turns them.", "peaks": [{"per_cm": 3095, "gain": 16, "mostly": "antisymmetric C–H stretch of CH₃ on C"}, {"per_cm": 3018, "gain": 41, "mostly": "C–H stretch of CH₂ on C and N"}, {"per_cm": 3002, "gain": 39, "mostly": "symmetric C–H stretch of CH₃ on C"}, {"per_cm": 2947, "gain": 39, "mostly": "symmetric C–H stretch of CH₃ on N"}, {"per_cm": 2925, "gain": 21, "mostly": "antisymmetric C–H stretch of CH₂ on C and N"}, {"per_cm": 2664, "gain": 17, "mostly": "C–H stretch of CH₃ on N"}, {"per_cm": 1508, "gain": 21, "mostly": "antisymmetric deformation of CH₃ on N"}, {"per_cm": 1479, "gain": 26, "mostly": "antisymmetric deformation of CH₃ on C"}, {"per_cm": 1383, "gain": 28, "mostly": "umbrella of CH₃ on C"}, {"per_cm": 1219, "gain": 4.8, "mostly": "rock of CH₃ on C"}, {"per_cm": 1036, "gain": 25, "mostly": "N–C stretch of CH₃ on N"}, {"per_cm": 1005, "gain": 15, "mostly": "C–C stretch of CH₃ on C"}]}, "notes": ["No bands were calculated before the step, where the reacting site has only bare atoms."], "run_times": ["r²SCAN+rVV10 relaxation in VASP, after a rough warm-up in PBEsol (172 atoms): 1,509 s on 32 vCPUs (AMD EPYC).", "r²SCAN+rVV10 force constants and dipole derivatives by finite differences in VASP, after a rough warm-up in PBEsol, 14 runs (172 atoms): 3,693 to 8,030 s each on 32 vCPUs (AMD EPYC, Intel Xeon).", "rev-vdW-DF2 relaxation in VASP, after a rough warm-up in PBEsol (172 atoms): 2,744 s on 16 vCPUs (Intel Xeon).", "rev-vdW-DF2 force constants and dipole derivatives by finite differences in VASP, after a rough warm-up in PBEsol, 7 runs (172 atoms): 7,636 to 11,146 s each on 16 vCPUs (AMD EPYC, Intel Xeon).", "PBEsol relaxation in VASP, after a rough warm-up in PBEsol (172 atoms): 1,415 s on 16 vCPUs (AMD EPYC).", "PBEsol force constants and dipole derivatives by finite differences in VASP, after a rough warm-up in PBEsol, 7 runs (172 atoms): 3,960 to 6,181 s each on 16 vCPUs (AMD EPYC, Intel Xeon).", "PBEsol Born charges by perturbation theory in VASP, after a rough warm-up in PBEsol (172 atoms): 7,802 s on 16 vCPUs (AMD EPYC)."]}